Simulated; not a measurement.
{"formula": "EuSe", "space_group": "Fm-3m", "property": "the electronic and static permittivities, Born charges and optical vibrations at Γ", "method": {"name": "the dielectric response, starting from the crystal as relaxed in HSEsol", "program": "our DFT code", "run_in": "HSEsol", "as_run": ["Our DFT code calculated the response to a field and the vibrations at Γ by perturbation theory in HSEsol, for the relaxed crystal, in its magnetic order."], "by_quantity": ["birefringence: HSEsol, of the electrons alone, at long wavelengths; in size", "refractive index: HSEsol, of the electrons alone, at long wavelengths"], "in_general": "Perturbation theory gives the electronic permittivity and, except in most magnets, the Born charges. Where it can't take the ground state's functional, another stands in. Harmonic vibrations give the ions' part. Against measurements, r²SCAN's electronic permittivity was typically 5% off (HSE06's 2%), at worst 31% high or 66% low, and the top frequency 3%. Across 120 crystals, r²SCAN's static permittivity was typically 4% off below 20, and 21% above. Our DFT code gives the electrons' response and force constants. A repeat uses VASP. Our own scripts take slopes where runs give only forces or Berry phases, impose symmetry and sum rules, find the modes, and apply Gonze and Lee's formulas."}, "structure": {"cell": {"a": 6.122}, "sites": [["Eu", "4a", 0, 0, 0], ["Se", "4b", 0.5, 0.5, 0.5]], "relaxed_in": "HSEsol", "starting_structure": "a measured one from the Crystallography Open Database"}, "values": {"electronic_permittivity": 6.74, "static_permittivity": 13.2, "refractive_index": 2.596, "birefringence": 0, "lowest_optical_vibration_at_Γ_in_cm⁻¹": 127, "highest_vibration_at_Γ_without_the_longitudinal_shift_in_cm⁻¹": 127, "highest_vibration_at_Γ_with_the_longitudinal_shift_in_cm⁻¹": 178}, "notes_on_the_results": {"notes": ["Our DFT code calculated the response to a field and the vibrations at Γ by perturbation theory in HSEsol, for the relaxed crystal, in its magnetic order.", "Electronic permittivity ε∞, with the ions held: 6.74. Well below the gap and above the vibrations, the mean gives a refractive index of 2.596.", "Born charges in e, as means over directions: Eu +2.53, Se −2.53.", "Static permittivity, with the ions free and the cell held: 13.2. The ions' part comes from the vibration at 127 cm⁻¹, whose kinetic energy is 66% Se and 34% Eu.", "Optical vibrations at Γ, without the longitudinal shift, in cm⁻¹: 127* (×3). Those marked * are infrared-active. With the field that a long polar wave brings, the highest frequency in any direction is 178 cm⁻¹."]}, "run_times": {"this_calculation": ["Our DFT code, HSEsol DFPT Γ-point phonons with their ground state (2 atoms, 9×9×9 k-mesh, spin-polarised): 3.6 min on 32 vCPUs (Intel Xeon).", "Our DFT code, HSEsol single point (2 atoms, 5×5×5 k-mesh, spin-polarised): 33 s on 16 vCPUs (AMD EPYC).", "Our DFT code, HSEsol DFPT permittivity and Born charges with their ground state (2 atoms, 5×5×5 k-mesh, 8×8×8 k-mesh for the field's response in a reduced basis, 3×3×3 k-mesh for the exact exchange in that response, spin-polarised): 2.1 min on 16 vCPUs (AMD EPYC).", "Together these used 2.7 vCPU-hours."]}}